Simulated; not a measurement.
{"formula": "Sc6Bi3As2Te", "space_group": "C2/m", "property": "electric field gradients and quadrupole couplings", "method": {"name": "r²SCAN", "program": "dft", "known_error": "In our tests on 74 crystals, 83 quadrupole couplings of various elements lay typically 10% from the measured ones, and within 25% four times in five, though small ones can be far off."}, "notes": ["The gradients are for atoms at rest. Vzz is the tensor's principal value of largest size. A coupling is the size of eQVzz/h, for the isotope's tabulated quadrupole moment Q (Stone, IAEA, INDC(NDS)-0833, 2021, and for Bi arXiv:2503.19488). A site's number counts its element's sites in the structure's order. The gradients are calculated with harder PAW data than usual, which can change the gradients at elements other than Bi by about a tenth.", "Spin–orbit coupling is left out, which can move the gradients at and beside Bi and Te. In our tests it moved some heavy elements' by next to nothing, and Bi's in Bi₂Se₃ by over half."], "caution": "Some of these results are doubtful; see the notes after them.", "values": {"sites": {"Sc1": {"Vzz_1e21_V_per_m2": 0.85, "asymmetry": 0.11, "isotope": "45Sc", "quadrupole_coupling_size_MHz": 4.5, "highest_NQR_line_MHz": 0.964}, "Sc2": {"Vzz_1e21_V_per_m2": -0.22, "asymmetry": 0.1, "isotope": "45Sc", "quadrupole_coupling_size_MHz": 1.15, "highest_NQR_line_MHz": 0.247}, "Sc3": {"Vzz_1e21_V_per_m2": -0.88, "asymmetry": 0.21, "isotope": "45Sc", "quadrupole_coupling_size_MHz": 4.7, "highest_NQR_line_MHz": 1.0}, "Bi1": {"Vzz_1e21_V_per_m2": 12.7, "asymmetry": 0.06, "Vzz_axis": "at 85° to its shortest bond (to Sc)", "isotope": "209Bi", "quadrupole_coupling_size_MHz": 130, "highest_NQR_line_MHz": 21.7}, "Bi2": {"Vzz_1e21_V_per_m2": -6.36, "asymmetry": 0.82, "Vzz_axis": "towards a neighbouring Sc", "isotope": "209Bi", "quadrupole_coupling_size_MHz": 64.9, "highest_NQR_line_MHz": 10.2}, "As": {"Vzz_1e21_V_per_m2": -1.39, "asymmetry": 0.56, "isotope": "75As", "quadrupole_coupling_size_MHz": 10.5, "highest_NQR_line_MHz": 5.49}, "Te": {"Vzz_1e21_V_per_m2": 3.25, "asymmetry": 0.86}}}, "structure": {"cell": {"a": 17.952, "b": 4.086, "c": 8.255, "beta": 103.74}, "sites": [["Sc", "4i", 0.1719, 0, 0.6064], ["Sc", "4i", 0.1742, 0, 0.0692], ["Sc", "4i", 0.4888, 0, 0.2417], ["Bi", "2a", 0, 0, 0], ["Bi", "4i", 0.3385, 0, 0.6679], ["As", "4i", 0.3314, 0, 0.1651], ["Te", "2c", 0, 0, 0.5]], "relaxed_in": "r²SCAN", "starting_structure": "a calculated one from the Alexandria database"}, "ground_state": {"method": "r²SCAN", "program": "dft", "energy_above_hull_meV_per_atom": 55, "magnetic_order": "none"}, "notes_on_the_results": {"notes": ["At Bi2, a coarser mesh of k-points changes the gradient by 10%.", "By Löwdin's projections, Bi1's p orbital along the axis of Vzz holds 1.33 electrons, and the two across it 1.34 each on average; Bi2's p orbital along the axis of Vzz holds 1.35 electrons, and the two across it 1.34 each on average. These counts move charge from anions to cations, so they compare only between sites with like neighbours, and to about 0.03 electron. In our tests an imbalance of under 0.2 electron followed the gradient poorly.", "At Sc1, Sc2, Sc3, As and Te, a coarser mesh of k-points may change the gradient by up to a quarter, or by 0.04 × 10²¹ V/m² where it is small.", "Where the asymmetry is near 1, Vzz's sign and axis say little."]}, "run_times": {"this_property": ["r²SCAN single point with electric field gradients, 2 runs (12 atoms, 800 eV cutoff): 39 s (288 k-points) and 85 s (756 k-points) on 16 vCPUs (AMD EPYC).", "r²SCAN single point (12 atoms, 288 k-points): 20 s on 16 vCPUs (AMD EPYC).", "Together these used 38 vCPU-minutes."]}}